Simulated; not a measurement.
{"material": "amorphous Ti₆₅P₁₈Al₁₇", "nominal_atomic_percent": {"Al": 17.0, "P": 18.0, "Ti": 65.0}, "how_its_cells_were_made": "The learned potential PET-MAD-S 1.6 cooled 6 melts of about 100 atoms (starting temperature 2000 to 2500 K) at 22 to 27 K/ps, with its pressure corrected to DFT's, to 45% of their starting temperature, and then to 300 K in a few ps. VASP, in r²SCAN at one k-point, without spin, then relaxed each glass's atoms and volume at 0 K. So fast a quench leaves more disorder than a real glass has, and the composition may really crystallise or unmix.", "cell": "Number 6 of 6. One cell's values scatter about the glass's.", "atoms_in_the_cell": {"Al": 17, "P": 19, "Ti": 66}, "structure": {"method": "A learned potential's quench, relaxed in r²SCAN by VASP.", "cubic_cell_side_angstrom": 11.76, "positions_angstrom": {"Al": [[0.02, 5.73, 1.66], [7.9, 4.31, 9.81], [1.65, 2.04, 2.52], [9.45, 11.0, 10.27], [7.03, 0.37, 9.31], [2.66, 5.81, 9.03], [9.23, 8.18, 9.78], [10.66, 7.14, 3.72], [10.96, 6.96, 11.28], [4.42, 10.84, 4.62], [4.43, 8.07, 4.58], [10.64, 9.67, 8.12], [11.24, 0.89, 3.32], [2.5, 1.59, 0.13], [4.97, 5.83, 7.12], [1.65, 4.47, 3.21], [3.53, 6.71, 2.32]], "P": [[2.26, 8.84, 0.07], [4.76, 5.67, 0.36], [1.1, 9.65, 3.83], [8.66, 5.32, 6.57], [8.19, 2.8, 4.54], [2.08, 4.53, 5.57], [8.16, 2.46, 8.25], [3.41, 10.57, 8.09], [7.98, 10.99, 3.05], [7.29, 8.22, 1.29], [5.95, 8.18, 9.63], [0.03, 1.64, 7.51], [4.94, 10.65, 0.54], [7.88, 4.79, 1.72], [4.93, 1.98, 6.62], [10.42, 2.24, 0.79], [9.43, 10.15, 6.07], [5.62, 2.07, 2.1], [11.58, 6.57, 7.06]], "Ti": [[7.36, 6.62, 8.24], [0.69, 2.47, 5.19], [6.2, 3.95, 3.5], [3.89, 0.38, 2.17], [10.41, 10.12, 3.55], [2.03, 0.13, 4.18], [2.77, 10.99, 10.86], [6.35, 0.99, 4.28], [2.38, 6.83, 6.64], [2.38, 9.61, 6.06], [0.95, 11.22, 8.58], [3.58, 3.83, 10.67], [0.12, 9.63, 10.84], [9.86, 2.99, 6.4], [5.89, 9.7, 2.62], [0.49, 4.81, 10.22], [4.19, 5.35, 4.55], [6.17, 6.44, 2.5], [5.07, 8.64, 7.27], [9.24, 6.76, 1.59], [6.33, 3.71, 0.24], [9.58, 9.18, 0.76], [11.71, 0.68, 11.1], [2.52, 0.89, 6.69], [9.48, 0.4, 7.81], [7.01, 9.95, 5.3], [0.52, 7.57, 8.98], [11.66, 8.57, 5.74], [10.07, 5.54, 8.73], [7.61, 9.73, 8.11], [5.77, 3.0, 8.96], [0.63, 4.2, 7.64], [3.95, 1.1, 8.89], [9.07, 0.55, 4.86], [5.08, 1.36, 11.3], [8.27, 2.32, 2.11], [3.14, 9.44, 2.38], [9.71, 11.69, 1.25], [6.98, 0.26, 1.05], [3.83, 3.78, 1.74], [3.7, 2.53, 4.42], [3.42, 3.7, 7.47], [7.36, 6.46, 11.33], [6.78, 6.78, 5.4], [10.54, 2.8, 9.43], [1.6, 2.2, 9.43], [5.62, 11.44, 7.06], [11.61, 11.47, 5.92], [0.44, 8.33, 1.77], [10.61, 3.56, 3.07], [8.47, 1.85, 10.97], [5.22, 5.81, 9.76], [4.77, 8.18, 0.11], [11.33, 5.14, 5.24], [3.13, 8.46, 9.39], [1.66, 7.17, 4.09], [8.29, 8.32, 3.62], [8.64, 5.3, 4.09], [7.16, 9.81, 11.23], [0.8, 3.5, 0.39], [9.28, 7.66, 6.39], [0.95, 10.99, 1.55], [6.65, 3.82, 6.29], [9.69, 4.41, 0.02], [5.13, 10.46, 9.77], [2.28, 6.4, 11.68]]}}, "density": {"method": "The volume that VASP's r²SCAN gave after the learned potential's quench.", "known_error": "Against 31 measured amorphous metals it was 3% high on average, and its root-mean-square error in a change was 9%.", "g_per_cm3": 4.29}, "resistivity": {"method": "Calculated by the Kubo–Greenwood formula, in r²SCAN without spin, by our plane-wave PAW DFT code, at 500 eV on a shifted 3×3×3 mesh. The formula's delta function is broadened to a half-width of 0.1 eV at 1/e of its height. The conductivity is averaged over the axes. The structure is VASP's relaxed one, with no thermal motion, so the temperature enters only by the Fermi function. Spin–orbit coupling, localisation beyond the cell, and a real sample's impurities, voids and surfaces are left out.", "known_error": "It narrowly missed our bar on 93 measured amorphous metals with under 40% of Mn, Fe and Co. It was about 10% low on average, and the root-mean-square error of the logarithm was 26% (32% among films), against 53% for one constant. By a split made afterwards, the 71 that are based on transition metals give 21% against 28%, with 83% of clearly different pairs in the right order, where our bar is 85%. All ten that measure over 300 µΩ cm came out at 0.4 to 0.7 of that. Only one of the 93 held nitrogen, and none was a boride or phosphide of an early transition metal.", "cautions": ["Some of these results are doubtful; see the notes after them."], "at_300_k_microohm_cm": 216.0, "at_other_broadenings_microohm_cm": {"0.05 eV": 227.0, "0.2 eV": 208.0, "0.4 eV": 196.0}, "notes_on_the_results": {"cautions": ["In this cell, the program found no broadening at which the conductivity is level at 300 K.", "The ten checked alloys that were calculated at over 200 µΩ cm came out at 0.5 to 1.4 of their measured values, and mostly too low."]}}, "density_of_states": {"method": "Our sums over the same levels, in r²SCAN without spin, by our plane-wave PAW DFT code, each broadened by exp(−x²/s²) with s = 0.15 eV, and counting both spins.", "known_error": "It wasn't checked against measurements. A measured Sommerfeld coefficient is larger than the bare one, by the electrons' coupling to vibrations and spins.", "at_the_fermi_level_per_ev_and_atom": 0.82}, "run_times": ["r²SCAN ground state and Kubo–Greenwood sums in our DFT code (102 atoms): 228 s on 16 vCPUs (AMD EPYC)."]}